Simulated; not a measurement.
{"formula": "LiMnTiF6", "space_group": "P321", "property": "electronic permittivity and Born charges", "method": {"name": "HSE06 perturbation theory, with the ions held, on the structure from r²SCAN+U (U = 1.7 eV on Mn and 1.4 eV on Ti), in its magnetic order", "program": "dft", "known_error": "In our tests of HSE06 on 15 magnetic insulators, beside four in which it gave no value or didn't finish, the electronic permittivity was typically 6% from the measured one, and no crystal's mean error was much over 10%, except in two compounds of Eu, whose values were 20 and 51% too high."}, "notes": ["The indices and the reflectance, at normal incidence, hold well below the gap and above the vibrations, and the polarisability is by Clausius and Mossotti's relation. A single permittivity is a mean over directions, and the single index and the reflectance follow from the mean electronic permittivity. The principal indices are listed lowest first, and the birefringence is their spread.", "Tensors have x along a and y in the plane of a and b, and a Born tensor is that of the atom at its site's listed position, with a row for each direction of the field. An element's sites are numbered in the structure's order.", "The structure's stability wasn't tested in HSE06.", "The remaining notes are on the crystal's structure and ground state.", "In our tests on five chlorides and bromides, the gap in r²SCAN with a U was up to 1.5 eV too narrow. We have tested no fluoride, whose gap may be several eV too narrow.", "r²SCAN+U can choose the wrong magnetic order, or give one to a crystal that really has none."], "caution": "The crystal's structure or ground state is in some doubt; see the notes after the results.", "values": {"electronic_permittivity": 2.31, "refractive_index": 1.52, "principal_refractive_indices": [1.52, 1.52, 1.522], "birefringence": 0.002, "reflectance_below_the_gap": 0.043, "electronic_polarisability_Å3_per_formula_unit": 7.55, "electronic_permittivity_tensor": [[2.31, 0, 0], [0, 2.31, 0], [0, 0, 2.32]], "born_charges_e": [{"site": "Li1", "mean": 1.15, "tensor": [[1.14, 0, 0], [0, 1.14, 0], [0, 0, 1.18]]}, {"site": "Li2", "mean": 1.09, "tensor": [[1.16, 0, 0], [0, 1.16, 0], [0, 0, 0.94]]}, {"site": "Mn", "mean": 2.46, "tensor": [[2.49, 0, 0], [0, 2.33, -0.02], [0, -0.04, 2.57]]}, {"site": "Ti", "mean": 3.49, "tensor": [[3.45, 0, 0], [0, 3.51, -0.27], [0, -0.26, 3.51]]}, {"site": "F1", "mean": -1.14, "tensor": [[-0.95, 0.25, 0.3], [0.16, -1.37, -0.44], [0.24, -0.42, -1.11]]}, {"site": "F2", "mean": -1.23, "tensor": [[-1.47, 0.15, -0.68], [0.09, -0.92, 0.12], [-0.64, 0.15, -1.28]]}, {"site": "F3", "mean": -1.16, "tensor": [[-1.38, -0.22, 0.49], [-0.19, -0.95, 0.03], [0.49, 0.06, -1.16]]}]}, "structure": {"cell": {"a": 8.721, "c": 4.733}, "sites": [["Li", "1a", 0, 0, 0], ["Li", "2d", "1/3", "2/3", 0.4964], ["Mn", "3e", 0.641, 0, 0], ["Ti", "3f", 0.3099, 0, 0.5], ["F", "6g", 0.1114, 0.5298, 0.7314], ["F", "6g", 0.1114, 0.2223, 0.7654], ["F", "6g", 0.2256, 0.4404, 0.2782]], "relaxed_in": "r²SCAN+U (U = 1.7 eV on Mn and 1.4 eV on Ti)", "starting_structure": "a calculated one from the Materials Project"}, "ground_state": {"method": "r²SCAN+U", "program": "dft", "energy_above_hull_meV_per_atom": 0, "magnetic_order": "ferrimagnetic", "kind_of_order_is_decided_in_this_method": false}, "notes_on_the_results": {"notes": ["The remaining notes are on the crystal's structure and ground state.", "The magnetic order is undecided, since the lowest states are too close to rank with confidence."]}, "run_times": {"this_property": ["HSE06 single point (27 atoms, 16 k-points, spin-polarised): 3.0 min on 16 vCPUs (Intel Xeon).", "HSE06 DFPT permittivity and Born charges with their ground state (27 atoms, 16 k-points, further k-points of its own for the field's response, spin-polarised): 12 min on 32 vCPUs (Intel Xeon).", "Together these used 7.1 vCPU-hours."]}}